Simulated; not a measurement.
{"conductor": "Ru (hcp)", "boundary": "(21-31) twin boundary", "disorientation_deg": 32, "guest": "Ni", "series": ["The resistance that guests add to the (21-31) twin boundary of Ru (hcp)", "The resistance that Ni adds to conductors' grain boundaries"], "method": "Landauer transmission at zero bias between two semi-infinite perfect crystals, from plane-wave PAW DFT in our DFT code, in r²SCAN, PBEsol and LAK (the meta-GGA of Lebeda, Aschebrock and Kümmel), all on one structure. The junction's potential comes from a slab of 108 atoms, with about 15 Å or more of each crystal, k-points that span 38 Å or more, a Gaussian smearing of 0.1 eV and no search for lower electronic states. Each crystal's potential comes from a bulk run of its own. The plane waves fade out smoothly around 480 eV in r²SCAN, 360 eV in PBEsol and 570 eV in LAK. The conductance per area, G, is averaged over the electrons' energies at 300 K, with the atoms at rest, and is summed over 534 inequivalent k-points in r²SCAN, which the program refined. With G₁ and G₂ the perfect crystals' ballistic conductances, the specific resistance is 1/G − (1/G₁ + 1/G₂)/2, a formula that takes the arriving electrons' directions to be randomised. 1 fΩ m² is 10⁻¹⁵ Ω m². Those sizes and methods are of the cell with 3.21 guests per nm². The clean boundary has the same cutoffs, in its own repeat.", "structure_found_by": "The clean boundary is flat, ordered and at 0 K. 1,665 trials on interatomic potentials, ranked by the learned potential PET-MAD, proposed its forms. r²SCAN relaxed the best in a periodic bicrystal, whose boundaries are about 12 Å apart, and this is the lowest that ended soundly, or the simplest that ties with it. It was then set between two perfect crystals at r²SCAN's lattice, which were held at the offset of that bicrystal's grains, and r²SCAN relaxed the 18 Å between them again, in a slab with about 7 Å or more of each. At 1.07 guests per nm², a learned potential proposed the guest's sites, r²SCAN relaxed 7 of them, and the lowest sound one was taken. Each denser cell starts from that site in a smaller repeat, with no new search, so it needn't be the lowest form at its coverage, and whether it would form wasn't calculated. Every cell was relaxed as a bicrystal with guests at one of its two boundaries, whose grains could part and slide, and then between perfect crystals as the clean one was. The guests are an ordered array, and not a random one. The dilute guest had no moment over 0.1 μB, so no cell has spin.", "tests": "On 15 ordered grain boundaries in 11 conductors, 25 Å of each crystal in the slab changed the resistance by at most 0.5%. Relaxing a region about 10 Å thicker around each of those boundaries changed its resistance by at most 2%. As a second code, SIESTA with TBtrans repeated 200 of our smaller ordered boundaries in PBEsol, on the same structures and by the same formula. Of those, 95 had a guest, and 183 were drawn at random. It gave no result on 2 more. Our DFT code's whole resistance differed from SIESTA's by a median 1.3%, and by at most 20%. In seven null tests, in which the guest was the host's own atom in a shaken supercell, the resistance came within 1.5% of the clean boundary's, and our margin for a real change is twice that. Without the refined run, what the guests add in the main method moved by a median 0.2% of the clean boundary's resistance, and by at most 3%, in 51 cells of 19 cases. A null test at copper's coherent twin was then 3.6% off, so without that run the margin is 7% at a boundary that reflects under a tenth.", "lab_check": "We found no usable measurement of what a known amount of an impurity adds to a boundary's resistance. On elemental metals' clean boundaries this method missed its lab check, as in earlier studies, since real polycrystals resisted up to several times as much.", "the_dilute_site": {"about": "In r²SCAN, PBEsol and RPBE, on r²SCAN's structures, scaled to each method's lattice, at a fixed length and at 0 K. A negative energy favours the boundary over the guest's lowest site in the bulk. In 20 tests, twice the area moved such an energy by about 0.04 eV on average (3 to 6% of the mean size), and by 0.2 eV at most. The lab check above isn't of these energies.", "sort": "in place of Ru", "distance_from_the_boundary's_plane_A": 1.0, "segregation_energy_eV": {"r²SCAN": -0.58, "PBEsol": -0.61, "RPBE": -0.52}}, "by_coverage": [{"guests_per_nm2": 1.07, "guests'_spacing_along_their_rows_and_between_those_A": [8.9, 10.5], "doubts": ["Some of these results are doubtful; see the notes after them."], "results": {"r²SCAN": {"specific_resistance_fOhm_m2": 0.789, "conductance_per_fOhm_m2": 0.6908, "perfect_crystal's_ballistic_conductance_per_fOhm_m2": 1.52, "percent_of_channels_reflected": 54.5, "program's_estimate_of_the_k_sum's_error_in_the_conductance_percent": 0.9}, "PBEsol": {"specific_resistance_fOhm_m2": 0.789, "conductance_per_fOhm_m2": 0.6893, "perfect_crystal's_ballistic_conductance_per_fOhm_m2": 1.51, "percent_of_channels_reflected": 54.4, "program's_estimate_of_the_k_sum's_error_in_the_conductance_percent": 0.9}, "LAK": {"specific_resistance_fOhm_m2": 0.799, "conductance_per_fOhm_m2": 0.6867, "perfect_crystal's_ballistic_conductance_per_fOhm_m2": 1.52, "percent_of_channels_reflected": 54.8, "program's_estimate_of_the_k_sum's_error_in_the_conductance_percent": 0.9}}, "clean_boundary's_specific_resistance_fOhm_m2": {"r²SCAN": 0.767, "PBEsol": 0.767, "LAK": 0.778}, "added_resistance_fOhm_m2": {"r²SCAN": 0.021, "PBEsol": 0.022, "LAK": 0.02}, "added_as_percent_of_the_clean": {"r²SCAN": 3, "PBEsol": 3, "LAK": 3}, "agreement": "The change is within our margin of 3% in every method.", "in_r²SCAN": {"guest's_neighbours_within_1.25_times_its_shortest_bonds_A": {"Ru": [2.36, 2.54, 2.54, 2.56, 2.58, 2.58, 2.64, 2.65, 2.65, 2.81]}, "widening_over_the_clean_boundary_A": -0.04, "grains'_slide_from_the_start_A": 0.05, "largest_change_in_a_distance_under_3.5_A_from_the_start_A": 0.03, "guest's_Bader_charge_e": -0.02}, "notes_on_the_results": {"doubts": ["In r²SCAN and PBEsol and LAK this cell or the clean one lacks the second, refined self-consistent run, so their difference is less sure."]}}, {"guests_per_nm2": 3.21, "guests'_spacing_along_their_rows_and_between_those_A": [5.0, 6.2], "doubts": ["Some of these results are doubtful; see the notes after them."], "results": {"r²SCAN": {"specific_resistance_fOhm_m2": 0.807, "conductance_per_fOhm_m2": 0.6817, "perfect_crystal's_ballistic_conductance_per_fOhm_m2": 1.51, "percent_of_channels_reflected": 55.0, "program's_estimate_of_the_k_sum's_error_in_the_conductance_percent": 0.8}, "PBEsol": {"specific_resistance_fOhm_m2": 0.805, "conductance_per_fOhm_m2": 0.6807, "perfect_crystal's_ballistic_conductance_per_fOhm_m2": 1.51, "percent_of_channels_reflected": 54.8, "program's_estimate_of_the_k_sum's_error_in_the_conductance_percent": 0.8}, "LAK": {"specific_resistance_fOhm_m2": 0.817, "conductance_per_fOhm_m2": 0.6772, "perfect_crystal's_ballistic_conductance_per_fOhm_m2": 1.52, "percent_of_channels_reflected": 55.3, "program's_estimate_of_the_k_sum's_error_in_the_conductance_percent": 0.7}}, "clean_boundary's_specific_resistance_fOhm_m2": {"r²SCAN": 0.767, "PBEsol": 0.767, "LAK": 0.778}, "added_resistance_fOhm_m2": {"r²SCAN": 0.039, "PBEsol": 0.038, "LAK": 0.039}, "added_as_percent_of_the_clean": {"r²SCAN": 5, "PBEsol": 5, "LAK": 5}, "agreement": "All 3 methods with a value have it raise the resistance, by 5%.", "in_r²SCAN": {"guest's_neighbours_within_1.25_times_its_shortest_bonds_A": {"Ru": [2.36, 2.51, 2.54, 2.56, 2.57, 2.58, 2.59, 2.64, 2.65, 2.82]}, "widening_over_the_clean_boundary_A": -0.13, "grains'_slide_from_the_start_A": 0.15, "largest_change_in_a_distance_under_3.5_A_from_the_start_A": 0.1, "guest's_Bader_charge_e": -0.02}, "notes_on_the_results": {"doubts": ["In r²SCAN and PBEsol and LAK this cell or the clean one lacks the second, refined self-consistent run, so their difference is less sure."]}}], "the_boundary": {"about": "In r²SCAN, for the clean boundary in the periodic bicrystal. A bond joins atoms within 3.24 Å. An atom is disturbed if its neighbours lie, as a root mean square, over a tenth of the shortest bond from their places in either grain.", "lattice_constants_A": [2.704, 2.704, 4.262], "energy_J_m2": 1.965, "excess_volume_A3_per_A2": 0.3, "repeat's_area_A2": 31.1, "the_boundary's_plane_is": "no mirror or glide plane", "disturbed_atoms_per_nm2": 35.3, "net_bonds_missing_per_nm2": 22.5, "shortest_distances_A": {"bicrystal": {"Ru–Ru": 2.33}, "bulk": {"Ru–Ru": 2.64}}}, "structure_at_3.21_guests_per_nm2": {"guest's_place_among_the_atoms_between_counted_from_0": 21, "repeat_in_the_plane_A": [[5.0477, 0.0, 0.0], [-1.4262, 6.1701, 0.0]], "lower_crystal": {"fills_the_heights_below_A": 3.774, "vectors_A": [[5.0477, 0.0, 0.0], [-1.4262, 6.1701, 0.0], [1.4486, 2.1125, 0.8666]], "atoms_A": [["Ru", -0.53, 2.921, 6.013], ["Ru", -3.054, 2.625, 6.735]]}, "atoms_between_A": [["Ru", 1.269, 2.462, 4.136], ["Ru", 0.197, 4.868, 4.287], ["Ru", 2.72, 4.572, 5.008], ["Ru", 3.073, 0.804, 5.149], ["Ru", 0.547, 0.515, 5.864], ["Ru", -0.532, 2.921, 6.008], ["Ru", 1.992, 2.616, 6.724], ["Ru", 0.915, 5.037, 6.875], ["Ru", 3.44, 4.742, 7.621], ["Ru", 3.814, 0.976, 7.752], ["Ru", 1.281, 0.684, 8.483], ["Ru", 0.198, 3.099, 8.616], ["Ru", 2.745, 2.799, 9.278], ["Ru", 1.613, 5.17, 9.529], ["Ru", -0.916, 4.893, 10.245], ["Ru", 4.517, 1.085, 10.369], ["Ru", 2.01, 0.9, 11.024], ["Ru", 0.952, 3.227, 11.111], ["Ru", 3.445, 2.926, 11.814], ["Ru", 2.153, 5.403, 12.147], ["Ru", -0.54, 5.953, 12.902], ["Ni", 0.358, 3.599, 13.368], ["Ru", 4.064, 1.377, 13.895], ["Ru", 2.913, 3.777, 14.0], ["Ru", 1.479, 1.698, 14.69], ["Ru", 1.162, 5.499, 14.845], ["Ru", 3.687, 5.723, 15.567], ["Ru", -0.302, 3.339, 15.775], ["Ru", 2.228, 3.64, 16.484], ["Ru", 3.321, 1.225, 16.541], ["Ru", 0.79, 1.522, 17.292], ["Ru", 0.435, 5.289, 17.449], ["Ru", 2.959, 5.588, 18.172], ["Ru", 4.037, 3.174, 18.331], ["Ru", 1.512, 3.471, 19.054], ["Ru", 2.59, 1.064, 19.182], ["Ru", 0.064, 1.36, 19.909], ["Ru", -0.29, 5.121, 20.053], ["Ru", 2.236, 5.418, 20.773], ["Ru", 3.307, 3.009, 20.927]], "upper_crystal": {"fills_the_heights_above_A": 21.283, "vectors_A": [[-5.0477, 0.0, 0.0], [1.4262, -6.1701, 0.0], [-1.4486, -2.1125, 0.8666]], "atoms_A": [["Ru", 4.033, 3.173, 18.322], ["Ru", 6.557, 3.47, 19.044]]}}, "run_times": ["r²SCAN relaxation between two leads, in our DFT code (72 atoms): 11 s on one H200.", "r²SCAN relaxation of a bicrystal and its third vector, in our DFT code, 2 runs (168 atoms): 254 to 541 s each on 32 vCPUs (AMD EPYC).", "r²SCAN relaxation between two leads, in our DFT code, 2 runs (72 to 216 atoms): 117 to 1,012 s each on 32 vCPUs (AMD EPYC).", "r²SCAN transmission in our DFT code (324 atoms): 512 s on one H100.", "PBEsol transmission in our DFT code, 2 runs (108 to 324 atoms): 102 to 390 s each on one H100.", "LAK transmission in our DFT code (324 atoms): 672 s on one H100.", "r²SCAN transmission in our DFT code, 2 runs (108 atoms): 1,316 to 1,809 s each on 32 vCPUs (Intel Xeon).", "LAK transmission in our DFT code, 2 runs (108 atoms): 1,188 to 2,725 s each on 32 vCPUs (AMD EPYC, AMD EPYC 9755).", "r²SCAN relaxation of a bicrystal and its third vector, in our DFT code, 2 runs (56 atoms): 162 to 312 s each on 16 vCPUs (AMD EPYC 9755, Intel Xeon).", "PBEsol transmission in our DFT code (108 atoms): 841 s on 32 vCPUs (AMD EPYC)."]}